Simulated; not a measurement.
{"film": "amorphous In–Ga–Zn oxide (In:Ga:Zn = 3:2:1)", "defect": "an oxygen vacancy", "method": "Plane-wave PAW DFT in VASP 6.6.1, with the potentials In_d, Ga_d_GW, Zn, O and H, at 450 eV, in a periodic amorphous cell of about 72 metal atoms, made self-consistent at the one k-point (¼, ¼, ¼). Each run begins with a rough one in PBEsol, which in a charged cell gives a BRMIX warning, as it starts from neutral atoms. Every run is a single point at a structure that r²SCAN relaxed in our DFT code, in a cell that a learned potential had quenched. A defect's structure is a minimum from a search about one site. It needn't be the lowest there, nor its charge the stable one. The cell has one defect for about 100 O, and a uniform background cancels any charge. Its O are matched to the perfect film's by the least movement, which also names any vacant site, and a distance from the defect is from the nearest of that site and its H. The O K edge is the absorption of X-rays by one O's 1s electron, in the dipole approximation, as the mean of three polarisations. The cell is made self-consistent, without spin, with a whole 1s electron or half of one taken from that O and from the cell, in the meta-GGA r²SCAN or LAK. With that density held, the empty levels are found at four special k-points. A line's energy is its level, plus the cost in total energy of the whole hole in the same functional, plus one constant for each method, which puts crystalline ZnO's highest peak at 537.6 eV, the median of seven published spectra, which span 1.1 eV. Lines are Gaussians, 1 eV wide at half height, and there are no vibrations or excitations of a second electron. Everything is for 528 to 548 eV. The edge is where the cross-section first reaches 0.25 Mb, the mean energy is weighted by it, and a peak is a maximum that stands out by 3% of the highest. An initial-state shift is the depth of r²SCAN's 1s level with no hole, less the mean in the perfect cell. For that, the levels of the half of the atoms that lie furthest from the defect are aligned with the perfect cell's. The O is the hydroxyl's, or at a vacancy the one within 4 Å whose level the vacancy changes most, up or down. It's compared with the O at the same site of the perfect film. A film's spectrum would be the mean over all its O. The initial-state shifts aren't corrected for the charged defect's periodic images or background. In, Ga and Zn count as bonded to O within 2.65, 2.35 and 2.5 Å, and to H within 2.45, 2.2 and 2.25, and H to O within 1.3.", "film's_making": "The film is modelled by 8 cubic, periodic and stoichiometric cells of 174 atoms, with no surface and no hydrogen of their own. A learned potential cooled each from a melt, at 10 K/ps from 1,900 to 700 K, at no pressure. r²SCAN relaxed the cells to zero pressure, though a cube keeps a shear stress of about 1 GPa, and aged them: it put a vacancy (neutral, and +2) or a proton at each O, or a hydride beside each metal atom, relaxed, undid that and relaxed again, and kept any form that was over 0.04 eV lower with no O–O or metal–metal bond. A wider search can still find lower ones. A sputtered or ALD film isn't made so, and its structure may differ.", "known_errors": "At three sites in r²SCAN with a whole hole, a 3×3×3 mesh in place of the four k-points changed the cross-section by 1% on average, and moved the edge and peaks by at most 0.1 eV, though a faint peak can come or go. No larger cell was tried, and no second code has repeated a spectrum.", "lab_check": "Six measured peaks of crystalline β-Ga₂O₃, In₂O₃ and Mg(OH)₂ were compared with our nearest ones. On the scale that we had fixed beforehand, from the highest peaks of ZnO and MgO, r²SCAN's with a whole hole were 1.0 eV off on average, or 30% of the peaks' spacing, which misses our bar of 15%. That matched different peaks of MgO, so after seeing the spectra we set the scale here on ZnO alone. On it the miss is 0.5 eV (15%) with a whole hole in either functional, which is no fresh test. Half a hole does as well on the oxides, but gives no separate first peak in the hydroxide. The heights weren't checked, and we found no measured spectrum of a film like these or of a defect.", "series": "O K edges: oxygen vacancies in amorphous In–Ga–Zn oxide (In:Ga:Zn = 3:2:1)", "cell": {"name": "cell 1, site 159", "atoms_with_no_defect": "In36 Ga24 Zn12 O102", "side_Å": 13.07, "film's_density_g/cm³": 6.15}, "charge": "+2", "metals_about_the_vacant_site_in_the_perfect_film": "In4", "atoms_within_4_Å_of_the_defect_or_described_below,_by_their_numbers_in_this_cell,_xyz_in_Å": "the vacant site: 0.00 0.00 0.00; In 33: -0.22 0.82 2.23; O 114: -1.99 0.16 1.37; O 77: -1.28 1.70 -1.37; O 88: 1.05 -0.82 2.19; In 28: -2.48 0.18 -0.73; In 15: 0.87 -2.34 0.81; In 17: 0.49 2.52 -0.90; O 99: -0.07 2.60 1.10; O 152: 2.05 -2.31 -0.93; O 126: -0.37 -3.16 -0.59; O 110: 2.32 2.32 0.00; O 113: -3.02 -1.77 -0.63; O 74: -1.44 -2.65 1.94; O 92: 3.49 -0.33 1.20; Ga 57: 0.63 -3.13 -2.11; Ga 42: 3.69 1.06 -0.03; O 86: 1.60 1.62 3.11; O 79: -0.17 1.20 -3.71; Zn 64: -2.14 -3.28 0.12; Ga 45: 2.68 0.10 2.87; Zn 65: 2.75 -1.06 -2.63; O 128: 1.08 -1.77 -3.39", "O": "atom 99", "is": "the most changed O within 4 Å", "neighbours_(and_how_many_O_each_metal_has)": "In at 2.08 Å (4 O), In at 2.10 Å (6 O), In at 2.11 Å (5 O), In at 2.23 Å (6 O)", "from_the_defect_Å": 2.82, "in_the_perfect_film": "In at 2.06 Å (6 O), In at 2.12 Å (5 O), In at 2.13 Å (6 O), In at 2.18 Å (6 O)", "moved_from_there_Å": 0.06, "initial-state_shift_in_r²SCAN_eV": -0.02, "of_which_the_change_from_the_perfect_film_eV": 0.44, "absorption_in_the_perfect_film": {"cross-section_in_Mb_at_every_0.5_eV_from_528_eV": {"r²SCAN, whole hole": "0.00 0.00 0.00 0.00 0.00 0.02 0.07 0.17 0.30 0.40 0.50 0.58 0.57 0.54 0.61 0.73 0.81 0.87 1.03 1.09 0.92 0.79 0.79 0.84 0.88 0.82 0.64 0.49 0.45 0.38 0.30 0.30 0.31 0.31 0.31 0.29 0.29 0.27 0.25 0.25 0.26", "r²SCAN, half a hole": "0.00 0.00 0.00 0.00 0.02 0.06 0.13 0.22 0.32 0.40 0.50 0.57 0.54 0.54 0.62 0.67 0.70 0.85 1.08 1.15 1.05 0.96 0.95 1.06 1.19 1.10 0.85 0.74 0.63 0.46 0.42 0.42 0.41 0.41 0.38 0.37 0.35 0.31 0.30 0.30 0.29", "LAK, whole hole": "0.00 0.00 0.00 0.00 0.00 0.02 0.08 0.18 0.27 0.36 0.46 0.53 0.55 0.56 0.63 0.75 0.81 0.85 0.99 1.03 0.86 0.75 0.76 0.81 0.85 0.80 0.62 0.48 0.44 0.38 0.30 0.30 0.31 0.31 0.30 0.29 0.28 0.27 0.25 0.25 0.26"}, "peaks_in_eV_(and_Mb)": {"r²SCAN, whole hole": "533.7 (0.58), 537.3 (1.11), 540.0 (0.88)", "r²SCAN, half a hole": "533.6 (0.57), 537.3 (1.16), 540.1 (1.19)", "LAK, whole hole": "537.3 (1.05), 540.0 (0.85)"}, "edge_eV": {"r²SCAN, whole hole": 531.79, "r²SCAN, half a hole": 531.64, "LAK, whole hole": 531.87}, "mean_energy_eV": {"r²SCAN, whole hole": 538.67, "r²SCAN, half a hole": 539.01, "LAK, whole hole": 538.7}}, "absorption_with_the_defect": {"cross-section_in_Mb_at_every_0.5_eV_from_528_eV": {"r²SCAN, whole hole": "0.00 0.00 0.00 0.00 0.00 0.02 0.08 0.19 0.31 0.41 0.54 0.69 0.78 0.78 0.72 0.76 0.87 0.84 0.82 0.84 0.75 0.64 0.61 0.62 0.68 0.69 0.64 0.60 0.58 0.54 0.41 0.31 0.30 0.31 0.32 0.31 0.31 0.32 0.31 0.29 0.29", "r²SCAN, half a hole": "0.00 0.00 0.00 0.00 0.02 0.06 0.15 0.24 0.31 0.38 0.50 0.68 0.82 0.76 0.70 0.82 0.90 0.92 0.97 0.94 0.84 0.79 0.75 0.80 0.86 0.87 0.81 0.77 0.80 0.67 0.49 0.42 0.41 0.40 0.39 0.38 0.38 0.37 0.33 0.33 0.33", "LAK, whole hole": "0.00 0.00 0.00 0.00 0.01 0.04 0.10 0.20 0.29 0.37 0.50 0.67 0.77 0.77 0.75 0.80 0.84 0.79 0.76 0.79 0.70 0.59 0.58 0.60 0.66 0.67 0.63 0.60 0.57 0.52 0.40 0.31 0.30 0.31 0.31 0.30 0.30 0.31 0.31 0.29 0.29"}, "peaks_in_eV_(and_Mb)": {"r²SCAN, whole hole": "534.2 (0.79), 536.1 (0.88), 537.4 (0.84), 540.3 (0.70)", "r²SCAN, half a hole": "534.1 (0.82), 537.1 (0.97), 540.3 (0.87)", "LAK, whole hole": "534.2 (0.78), 536.0 (0.84), 537.4 (0.79), 540.3 (0.68)"}, "edge_eV": {"r²SCAN, whole hole": 531.73, "r²SCAN, half a hole": 531.56, "LAK, whole hole": 531.75}, "mean_energy_eV": {"r²SCAN, whole hole": 538.66, "r²SCAN, half a hole": 538.92, "LAK, whole hole": 538.67}}, "change_from_the_perfect_film_eV": {"edge": {"r²SCAN, whole hole": -0.06, "r²SCAN, half a hole": -0.08, "LAK, whole hole": -0.12}, "mean energy": {"r²SCAN, whole hole": -0.01, "r²SCAN, half a hole": -0.08, "LAK, whole hole": -0.03}}, "run_times": ["r²SCAN ground state, with core levels and field gradients, in VASP, 2 runs (173 to 174 atoms): 734 to 771 s each on 16 vCPUs (AMD EPYC).", "r²SCAN single point with a core hole, and its absorption at that density, in VASP, 2 runs (173 to 174 atoms): 1,939 to 2,182 s each on 16 vCPUs (AMD EPYC, Intel Xeon).", "r²SCAN single point with half a core hole, and its absorption at that density, in VASP, 2 runs (173 to 174 atoms): 2,217 to 2,332 s each on 16 vCPUs (AMD EPYC, Intel Xeon).", "LAK single point with a core hole, and its absorption at that density, in VASP, 2 runs (173 to 174 atoms): 2,453 to 3,427 s each on 16 vCPUs (AMD EPYC, Intel Xeon).", "LAK ground state, with core levels and field gradients, in VASP, 2 runs (173 to 174 atoms): 875 to 889 s each on 16 vCPUs (AMD EPYC)."]}